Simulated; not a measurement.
{"formula": "V3WIr4", "space_group": "Cmmm", "property": "magnetocrystalline anisotropy and orbital moments", "method": {"name": "r²SCAN with spin–orbit coupling, in the projected form, by second variation, summed by tetrahedra", "program": "dft", "known_error": "On 20 ferromagnetic metals in our tests, given their measured structures and orders, it had the measured easy direction for 16 and the anisotropy constant within a factor of two for 10, but another order can reverse its sign. r²SCAN has no unique form for spins that can tilt. On 60 random magnets with small cells, in the DFT code but with smearing, older PAW data and coarser k-meshes, the spin–orbit part in its multicollinear form, which we trust less, differed from the projected form's by a median of 21%, and had the other sign for 6. In the projected form, second variation came within 10% of self-consistent runs for 56 of the 58 of those that had both."}, "notes": ["The anisotropy is for 0 K, and includes the dipolar energy. We haven't tested the orbital moments against measurements.", "An element's sites are numbered as they come in the structure."], "caution": "Some of these results are doubtful; see the notes after them.", "structure": {"cell": {"a": 7.397, "b": 7.781, "c": 3.89}, "sites": [["V", "2a", 0, 0, 0], ["V", "4j", 0, 0.2637, 0.5], ["W", "2b", 0.5, 0, 0], ["Ir", "4e", 0.25, 0.25, 0], ["Ir", "4h", 0.2354, 0, 0.5]], "relaxed_in": "r²SCAN", "starting_structure": "a calculated one, made by putting other elements into a structure from the Materials Project or the Crystallography Open Database and relaxing it with the learned potential PET-OMat"}, "values": {"anisotropy_constant_MJ_per_m3": 0.17, "anisotropy_energy_meV_per_magnetic_atom": 0.12, "easy_axis": "b", "hard_axis": "a", "direction_is_clear_of_the_k_point_error": true, "spin_magnetisation_T": 0.08, "orbital_moments_μB": {"spins along b": {"V1": -0.003, "V2": 0.003, "Ir1": 0.007, "Ir2": 0.01}, "spins along c": {"V1": 0.0, "V2": 0.004, "Ir1": 0.008, "Ir2": 0.009}}}, "ground_state": {"method": "r²SCAN", "program": "dft", "energy_above_hull_meV_per_atom": 41, "magnetic_order": "ferromagnetic", "kind_of_order_is_decided_in_this_method": false}, "notes_on_the_results": {"notes": ["Spin–orbit coupling is added to the collinear state by second variation. In r²SCAN the spin moments within atomic spheres are V1 0.52, V2 0.18, W −0.08 μB.", "The easiest direction is b. Spins along c cost 0.122 meV per magnetic atom more, and along a, the hardest, 0.233. The barrier between the first two is K = 0.174 MJ/m³, to within about 0.071 from the k-points and how they are summed.", "In meV per magnetic atom, the energy along c less that along b is made of +0.038 from spin–orbit coupling in second variation with smearing, +0.085 from removing the smearing and −0.001 from the dipolar fields between the atoms (without a sample's shape). Half the change in each element's spin–orbit energy is V +0.026, W −0.125, Ir +0.080. That splits what two elements cause together equally between them, and would add up to the first part if second order were exact. Here the shares add up to −0.019, which is far from it, so they are at best a rough guide to which element causes the anisotropy.", "Orbital moments are means over a site's atoms, projected on orthogonalised (Löwdin) atomic orbitals, in second variation, and positive where parallel to the atom's spin.", "The anisotropy field 2|K|/M would be 5.3 T and the hardness 5.64, but no field, magnetic hardness or energy product is given as a value where μ₀M is under 0.2 T.", "The elements' parts nearly cancel, so second variation may be far off a self-consistent result.", "The dipolar part is summed over the spin density of the run without spin–orbit coupling. It leaves out each atom's field on itself, taking an atom to be all the points that lie nearest to it. With touching spheres as the atoms, it would be +0.000 meV per magnetic atom, in place of −0.001.", "In its projected form, r²SCAN sees the spin density only along the direction that is being tested, so a tilt of the spins away from that direction has no exchange field.", "By the DFT code's own check, second variation's spin–orbit part may be off even in sign, through terms of higher order in the coupling or too coarse a k-mesh.", "The finest k-mesh has 11,664 points. The directions' energies are summed on it by tetrahedra, which have no smearing but converge more slowly with the k-mesh. The density, the spin and orbital moments and the elements' shares have a Gaussian smearing of 0.1 eV. The PAW data and the cutoff, of 627 eV, are the defaults of the DFT code.", "The remaining notes are on the crystal's structure and ground state.", "The magnetic order is undecided, since the lowest states are too close to rank with confidence. DFT often gives a metal weak moments that the real one lacks, so this one's may not be real."]}, "run_times": {"this_property": ["r²SCAN single point (8 atoms, 432 k-points, spin-polarised): 84 s on 4 vCPUs (Intel Xeon).", "NumPy and SciPy, dipolar sum over the spin density: 7 s on 4 vCPUs (Intel Xeon).", "r²SCAN single point with force-theorem magnetic anisotropy, continued from the converged state, 2 runs (8 atoms, 432 k-points, spin-polarised): 8.3 min (3,456-point k-mesh for the non-self-consistent bands) and 18 min (11,664-point k-mesh for the non-self-consistent bands) on 4 vCPUs (Intel Xeon).", "Together these used 1.9 vCPU-hours."]}}